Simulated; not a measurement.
{"formula": "GaSe2", "space_group": "P-1", "property": "relaxed structure and formation energy", "method": {"name": "r²SCAN+rVV10", "program": "dft", "known_error": "On layered crystals in our tests, it missed measured formation enthalpies by 0.08 eV per atom and volumes by 1.9% on average. Its competing phases and elements may have used any of our builds. Put on one zero, their energies agreed within 0.13 meV per atom in nine of ten, but about one magnetic run in fifty ended in another state."}, "notes": ["A learned potential took the relaxation's first steps, and DFT finished it. No distortion of lower symmetry was looked for, except any that an order of spins or orbitals brings, so the crystal may be unstable against one.", "The hull is built from a list of measured and predicted phases of these elements, in the same method. Most of those were relaxed by a learned potential and then loosely by DFT, which in a few left the potential's cell as it was.", "A label such as Se1 counts that element's sites, in the structure's order.", "The formation energy is relative to α-Ga and trigonal Se."], "caution": "Some of these results are doubtful; see the notes after them.", "values": {"formation_energy_eV_per_atom": -0.48, "energy_above_hull_meV_per_atom": 98, "cohesive_energy_eV_per_atom": 3.29, "band_gap_eV": 0.89, "gap_is_direct": false, "least_direct_gap_eV": 0.91, "density_g_per_cm3": 4.87, "volume_Å3_per_atom": 25.87, "magnetic_order": "none", "dimensions_of_bonding": 2, "is_polar": false, "nearest_neighbours_Å": {"Ga–Se": 2.35}, "neighbours": {"Ga": "4 Se at 2.35 to 2.48 Å [GaSe₄ tetrahedron, angles 97 to 121°]", "Se1": "1 Ga at 2.35 Å and 1 Se at 2.39 Å (Ga–Se–Se 95°)", "Se2": "3 Ga (1 at 2.46, 1 at 2.47 and 1 at 2.48 Å)"}, "shortest_distances_of_other_pairs_Å": {"Ga–Ga": 3.22}, "lowest_mixture_of_other_formulas": [{"formula": "Ga2Se3", "space_group": "Cc", "share_of_atoms": 0.833, "formation_energy_eV_per_atom": -0.694, "structure_is_from": "the Materials Project"}, {"formula": "Se", "share_of_atoms": 0.167}], "energy_above_that_mixture_meV_per_atom": 98}, "structure": {"cell": {"a": 3.874, "b": 5.963, "c": 7.444, "alpha": 112.6, "beta": 100.64, "gamma": 91.3}, "sites": [["Ga", "2i", 0.1842, 0.3622, 0.3104], ["Se", "2i", 0.0975, 0.3033, 0.9743], ["Se", "2i", 0.2774, 0.7881, 0.5628]], "relaxed_in": "r²SCAN+rVV10", "before_relaxation": {"source": "a calculated one from the Alexandria database", "space_group": "P-1", "cell": {"a": 3.933, "b": 6.293, "c": 7.62, "alpha": 111.91, "beta": 100.97, "gamma": 90.67}, "sites": [["Ga", "2i", 0.1845, 0.3741, 0.3137], ["Se", "2i", 0.1041, 0.3153, 0.9814], ["Se", "2i", 0.2741, 0.7769, 0.5627]]}}, "notes_on_the_results": {"notes": ["Through its 4 Se, Ga shares edges with 2 Ga, and corners with 2 Ga (Ga–Se–Ga 104°).", "The strongest bonds, judged by their lengths, form layers, and the shortest contact between those is Se–Se at 3.53 Å.", "Another structure of this formula, one from the Materials Project in space group I-43m, lies 150 meV per atom above the crystal.", "No moments survive from a start with parallel spins.", "The band gap is indirect, from a point near k = (0.1, −0.47, 0) to a point near k = (0.07, −0.5, 0.11). At their nearest, the two edges' k-points lie 0.09 Å⁻¹ apart. The least direct gap lies at a point near k = (0.07, −0.5, 0.11). Here k is in the reciprocal axes of the conventional cell.", "At its size, the gap in r²SCAN+rVV10 is typically 20 to 40% too narrow, by our tests, and can be under half the real one."]}, "run_times": {"relaxation_and_ground_state": ["The learned potential PET-MAD, first guess at the structure, which DFT may not use (6 atoms): 11 s on 4 vCPUs (Intel Xeon).", "r²SCAN+rVV10 single point (6 atoms, 60 k-points, spin-polarised): 12 s on 4 vCPUs (AMD EPYC).", "r²SCAN+rVV10 relaxation, 2 runs (6 atoms): 9 s (288 k-points, 2 steps) and 14 s (128 k-points, 11 steps) on 16 vCPUs (AMD EPYC).", "r²SCAN+rVV10 single point with band energies, 2 runs (6 atoms, 160 k-points): 7 s (bands at 68 k-points) and 13 s (bands at 427 k-points) on 16 vCPUs (AMD EPYC).", "r²SCAN+rVV10 single point with band energies (6 atoms, 160 k-points, bands at 30 k-points): 17 s on 4 vCPUs (AMD EPYC).", "Together these used 14 vCPU-minutes."]}}